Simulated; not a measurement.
{"formula": "ErCo2Si2", "space_group": "I4/mmm", "property": "optical response and colour of a metal", "method": {"name": "r²SCAN", "program": "our DFT code", "known_error": "In our tests on 21 metals, its reflectance near 633 nm missed the measured one by 4 percentage points in the median, but by 19 to 28 in copper, TiN and AuAl₂, and in an earlier test by 38 in VN."}, "notes": ["The spectrum is that of independent particles, without local fields or spin–orbit coupling. The free electrons' damping isn't calculated, but taken as 0.1 eV. The transitions between bands are smeared by 0.1 eV, and their lifetimes, which would smooth peaks and dips, are left out.", "A reflectance is a flat surface's at normal incidence, and the colour is that of its mirror reflection in daylight. They and ε are means over polarisations. The film is free-standing and has that mean ε, and the sunlight is AM1.5G. The sphere is far smaller than the wavelength, and a value for a range is a mean over photon energy. The dip is the lowest clear local minimum from 390 to 750 nm, and its place is only rough.", "The 4f electrons of Er are held in the core, so every transition from or to them is missing.", "The lowest plasmon is taken as the first energy at which ε₁ rises through zero with an ε₂ under 2, or under 5 if that zero is sharp. The strongest peak of energy loss can lie far higher. Over 8 eV ε₁ often grazes zero, so the plasmon can be many eV wide, and another zero could have counted. Its energy hasn't been tested against measurement.", "The remaining notes are on the crystal's structure and ground state.", "Er is calculated as trivalent, with its 4f electrons held in the core, so their moment and levels are left out. Its PAW file is pslibrary's, regenerated with an added f projector that was set by agreement with VASP."], "values": {"unscreened_plasma_energy_of_free_electrons_eV": 4.11, "least_unscreened_plasma_energy_over_polarisations_eV": 3.5, "polarisation_of_plasmon_and_onset": "along c", "lowest_plasmon_eV": 17.72, "interband_onset_eV": null, "reflectance_percent": {"450 nm": 41, "550 nm": 43, "633 nm": 50, "650 nm": 51}, "permittivity_at_633_nm": {"ε1": -3.2, "ε2": 15}, "dip_in_reflectance": {"wavelength_nm": 480, "reflectance_percent": 38}, "interband_ε2": {"0.5 eV": 46, "0.75 eV": 47, "1 eV": 29, "1.25 eV": 23, "1.5 eV": 18, "2 eV": 14, "3 eV": 12, "5 eV": 7.0}, "plasmonic_quality_−ε1/ε2_at_633_nm": 0.22, "colour_CIELAB": {"L*": 72, "a*": 6, "b*": 4, "C*": 7}, "sunlight_absorbed_by_an_opaque_piece_percent": 45, "daylight_through_a_10_nm_film_percent": 38, "width_of_hyperbolic_range_eV": 0.0, "absorption_of_a_small_sphere_in_water_um2_per_um3": {"400 to 700 nm": 18, "700 to 1350 nm": 6.7}, "mean_interband_ε2_from_800_to_2500_nm": 32}, "structure": {"cell": {"a": 3.828, "c": 9.656}, "sites": [["Er", "2a", 0, 0, 0], ["Co", "4d", 0, 0.5, 0.25], ["Si", "4e", 0, 0, 0.3718]], "relaxed_in": "r²SCAN", "starting_structure": "a measured one from the Crystallography Open Database"}, "ground_state": {"method": "r²SCAN", "program": "our DFT code", "energy_above_hull_meV_per_atom": 0, "magnetic_order_without_4f_moments": "none"}, "notes_on_the_results": {"notes": ["The free electrons' plasma energy is 4.11 eV (3.5 across c and 5.1 along c). The plasmon is given for light polarised along c, where the crystal conducts best. That polarisation's ε₁ first rises through zero at 1.94 eV, but with an ε₂ of 6.0 that is too damped to count as a plasmon. The lowest zero that is sharp, or has little loss, is the plasmon at 17.72 eV.", "Up to 8 eV, the mean ε₂ of the transitions between bands has local peaks of 50 at 0.6 eV, 13 at 3.1 eV and 9.8 at 6.7 eV. For light polarised along c, the ε₂ of the transitions between bands is already over 1 at 0.3 eV, the lowest energy that is looked at, so no onset is given. A clear window, in which it stays under 1 just above the plasmon, is looked for only where the plasmon lies under 5 eV.", "At 633 nm, by axis, ε is −4.9 + 19i across c and 0.15 + 6.1i along c. Depending on the polarisation, it reflects 59% across c and 33% along c, a contrast of 25 points by the unrounded values.", "The absorption of a small sphere of it in water has no strong, clear peak between 0.5 and 5 eV, but rises to 49 μm² per μm³ by 5 eV. The sphere's plasmon needs ε₁ near −3.5 and a small ε₂.", "From 0.52 eV to 1.73 eV, ε₁ is negative for one polarisation and positive for another, and that is the widest of several such stretches. But to count as hyperbolic it has to be larger in size than ε₂ in both, and no such range is 0.05 eV wide. Within that stretch it comes nearest at 0.68 eV, where ε is 11 + 41i across c and −57 + 82i along c."]}, "run_times": {"this_property": ["Our DFT code, r²SCAN single point with independent-particle optics (5 atoms, 864 k-points, 38 empty bands): 1.8 min on 4 vCPUs (AMD EPYC)."]}}